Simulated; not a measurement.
{"formula": "CsNaHgSe2", "space_group": "Cmme", "property": "effective masses", "method": {"name": "r²SCAN+rVV10 without spin–orbit coupling or phonons, as the bare bands' conductivity masses, averaged over each edge's carriers at 300 K", "program": "The DFT code and BoltzTraP2 26.3.1", "known_error": "In our tests against HSE06 with spin–orbit coupling, r²SCAN's mean masses were 8% off for the electrons of 12 semiconductors and 13% off for the holes of nine, which were mostly too light."}, "notes": ["A carrier's mass is the harmonic mean over directions.", "The distance to the next band is the least at one k-point, among the states within 0.1 eV of the edge.", "Spin–orbit coupling on its heavy atoms can change the masses markedly.", "Coordinates of k are in the reciprocal axes of the conventional cell.", "The remaining notes are on the crystal's structure and ground state.", "The gap in r²SCAN+rVV10 is typically 20 to 30% too narrow, by our tests."], "structure": {"cell": {"a": 6.649, "b": 15.11, "c": 6.452}, "sites": [["Cs", "4g", 0, 0.25, 0.2643], ["Na", "4a", 0.25, 0, 0], ["Hg", "4d", 0, 0, 0.5], ["Se", "8m", 0, 0.1183, 0.7595]], "relaxed_in": "r²SCAN+rVV10", "starting_structure": "a calculated one from the Alexandria database"}, "values": {"electron_mass_mₑ": 0.39, "electron_masses_by_direction_mₑ": {"along b": 0.27, "along c": 0.44, "along a": 0.59}, "electron_density_of_states_mass_mₑ": 0.39, "effective_density_of_conduction_states_at_300_K_per_cm3": 6.2e+18, "conduction_bottom_at": "Γ", "distance_to_the_next_conduction_band_eV": 0.52, "hole_mass_mₑ": 1.7, "hole_masses_by_direction_mₑ": {"along b": 0.92, "along c": 1.7, "along a": 12}, "hole_density_of_states_mass_mₑ": 4.3, "effective_density_of_valence_states_at_300_K_per_cm3": 2.2e+20, "valence_top_at": "zone-boundary point k = (0, 0, 0.5)", "distance_to_the_next_valence_band_eV": 0.02}, "ground_state": {"method": "r²SCAN+rVV10", "program": "dft", "energy_above_hull_meV_per_atom": 0, "magnetic_order": "none"}, "run_times": {"this_property": ["r²SCAN+rVV10 single point with band energies (10 atoms, 36 k-points, bands at 36 k-points): 24 s on 4 vCPUs (Intel Xeon).", "r²SCAN+rVV10 single point with band energies, 5 runs (10 atoms, 36 k-points): from 10 s (bands at 256 k-points) to 19 s (bands at 118 k-points) on 16 vCPUs, summing to 73 s.", "BoltzTraP2, band interpolation and Boltzmann transport (10 atoms, 5 bands, 592 irreducible k-points): 11 s on 4 vCPUs (AMD EPYC).", "Together these used 22 vCPU-minutes."]}}